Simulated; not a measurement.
{"formula": "Ba6Sr2Mg", "space_group": "C2/m", "property": "relaxed structure and formation energy", "method": {"name": "r²SCAN", "program": "dft", "known_error": "On alloys and other crystals with few anions or none in our tests, it missed measured formation enthalpies by 0.05 eV per atom and volumes by 1.5% on average. Its competing phases and elements may have used any of our builds. Put on one zero, their energies agreed within 0.13 meV per atom in nine of ten, but about one magnetic run in fifty ended in another state."}, "notes": ["A learned potential took the relaxation's first steps, and DFT finished it. No distortion of lower symmetry was looked for, except any that an order of spins or orbitals brings, so the crystal may be unstable against one.", "The hull is built from a list of measured and predicted phases of these elements, in the same method. Most of those were relaxed by a learned potential and then loosely by DFT, which in a few left the potential's cell as it was.", "The states at the Fermi level are averaged over about 0.1 eV.", "A label such as Ba1 counts that element's sites, in the structure's order.", "The formation energy is relative to bcc Ba, fcc Sr (ferromagnetic in r²SCAN, unlike the real metal; the moments lower that metal by about 8 meV per Sr atom) and hcp Mg.", "Our list of phases has no other structure of this formula, so none was compared."], "caution": "Some of these results are doubtful; see the notes after them.", "structure": {"cell": {"a": 21.356, "b": 4.424, "c": 11.454, "beta": 99.1}, "sites": [["Ba", "4i", 0.1451, 0, 0.4551], ["Ba", "4i", 0.2811, 0, 0.1848], ["Ba", "4i", 0.4013, 0, 0.9084], ["Sr", "4i", 0.0386, 0, 0.751], ["Mg", "2d", 0, 0.5, 0.5]], "relaxed_in": "r²SCAN", "before_relaxation": {"source": "a calculated one from the Alexandria database", "space_group": "C2/m", "cell": {"a": 10.826, "b": 21.28, "c": 4.453, "beta": 99.65}, "sites": [["Ba", "4i", 0.3027, 0, 0.1597], ["Ba", "8j", 0.1654, 0.3273, 0.3072], ["Sr", "4g", 0, 0.14, 0], ["Mg", "2c", 0, 0, 0.5]]}}, "values": {"formation_energy_eV_per_atom": -0.021, "energy_above_hull_meV_per_atom": 15, "cohesive_energy_eV_per_atom": 1.97, "band_gap_eV": 0.0, "states_at_fermi_level_per_eV_per_atom": 0.69, "unenhanced_sommerfeld_coefficient_mJ_per_K2_per_mol_of_atoms": 1.63, "density_g_per_cm3": 3.18, "volume_Å3_per_atom": 59.36, "magnetic_order": "antiferromagnetic", "kind_of_order_is_decided_in_this_method": true, "net_moment_μB_per_formula_unit": 0.0, "dimensions_of_bonding": 3, "is_polar": false, "nearest_neighbours_Å": {"Sr–Mg": 3.62, "Ba–Mg": 3.91, "Ba–Sr": 4.25, "Ba–Ba": 4.38}, "neighbours": {"Ba1": "2 Mg at 3.91 Å, 2 Sr at 4.25 and 4.37 Å and 9 Ba at 4.42 to 4.96 Å", "Ba2": "10 Ba at 4.38 to 4.78 Å and 2 Sr at 4.40 Å", "Ba3": "4 Sr (2 at 4.29 and 2 at 4.49 Å) and 8 Ba at 4.38 to 4.68 Å [anticuboctahedron]", "Sr": "2 Mg at 3.62 Å (75° apart), 8 Ba at 4.25 to 4.49 Å and 2 Sr at 4.42 Å [anticuboctahedron]", "Mg": "4 Sr at 3.62 Å and 4 Ba at 3.91 Å"}, "lowest_mixture_of_other_formulas": [{"formula": "Ba13Sr2", "space_group": "P-1", "share_of_atoms": 0.765, "formation_energy_eV_per_atom": -0.022, "structure_is_from": "Alexandria"}, {"formula": "SrMg2", "space_group": "P6_3/mmc", "share_of_atoms": 0.167, "formation_energy_eV_per_atom": -0.111, "structure_is_from": "the Materials Project"}, {"formula": "BaSr17", "space_group": "C2/m", "share_of_atoms": 0.069, "formation_energy_eV_per_atom": -0.006, "structure_is_by_analogy": true}], "energy_above_that_mixture_meV_per_atom": 15}, "notes_on_the_results": {"notes": ["Only some starts reach its moments, and DFT often gives such a metal moments that the real one lacks, so this one's may not be real."]}, "run_times": {"relaxation_and_ground_state": ["The learned potential PET-MAD, first guess at the structure, which DFT may not use (9 atoms): 12 s on 4 vCPUs (Intel Xeon).", "r²SCAN single point, 2 runs (9 atoms): 22 s (81 k-points, light settings) and 39 s (20 k-points, spin-polarised) on 4 vCPUs (Intel Xeon).", "r²SCAN single point, 20 runs (spin-polarised, light settings): from 28 s (9 atoms, 64 k-points) to 2.8 min (18 atoms, 56 k-points) on 16 vCPUs, summing to 21 min.", "r²SCAN relaxation, 9 runs: from 24 s (9 atoms, 81 k-points, 7 steps) to 11 min (18 atoms, 40 k-points, spin-polarised, 19 steps) on 16 vCPUs (Intel Xeon), summing to 40 min.", "r²SCAN single point with band energies (18 atoms, 96 k-points, bands at 166 k-points, spin-polarised): 8.3 min on 16 vCPUs (Intel Xeon).", "Together these used 18 vCPU-hours."]}}